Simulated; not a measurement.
{"formula": "BaMg5As4", "space_group": "P-3m1", "property": "point defect", "of": {"defect": "Mg vacancy", "site": ["Mg", "2d", "1/3", "2/3", 0.6627]}, "method": {"name": "r²SCAN supercell at one k-point, searched from several starting structures in PBEsol, corrected for its size, and set against HSE06's band edges", "program": "VASP 6.6.1, with our DFT code for the band edges and the permittivity, and pydefect 0.10.1 for the correction"}, "notes": ["The remaining notes are on the crystal's structure and ground state.", "The gap in r²SCAN is typically 20 to 30% too narrow, by our tests."], "caution": "Some of these results are doubtful; see the notes after them.", "structure": {"cell": {"a": 4.373, "c": 14.499}, "sites": [["Ba", "1a", 0, 0, 0], ["Mg", "1b", 0, 0, 0.5], ["Mg", "2d", "1/3", "2/3", 0.2051], ["Mg", "2d", "1/3", "2/3", 0.6627], ["As", "2d", "1/3", "2/3", 0.3931], ["As", "2d", "1/3", "2/3", 0.8507]], "relaxed_in": "r²SCAN", "starting_structure": "a calculated one, made by putting other elements into a structure from the Materials Project or the Crystallography Open Database and relaxing it with the learned potential PET-OMat"}, "values": {"host_band_gap_eV": 1.38, "stable_charges": [4, -1, -2], "further_charges_may_be_stable": true, "transition_levels": [{"charges": "+4/-1", "above_valence_band_eV": 0.03, "below_conduction_band_eV": 1.36}, {"charges": "-1/-2", "above_valence_band_eV": 0.04, "below_conduction_band_eV": 1.34, "kind": "shallow acceptor"}], "formation_energy_with_fermi_level_at_valence_band_top_eV": {"+4": 1.9, "+3": 2.02, "+2": 2.26, "-1": 2.02, "-2": 2.07}, "formation_energy_with_fermi_level_in_mid_gap_eV": 0.69, "growth_for_these_energies": {"favours_the_defect": "most", "chemical_potentials_from_elements_at_0_K_eV": {"Mg": -1.28}, "in_equilibrium_with": ["the phases into which the crystal would decompose, in its place", "solid Mg₃As₂ from the Materials Project", "solid MgAs₄ from the Materials Project"]}, "opposite_growth": {"chemical_potentials_from_elements_at_0_K_eV": {"Mg": 0.0}, "in_equilibrium_with": ["the phases into which the crystal would decompose, in its place", "elemental Mg"], "adds_to_formation_energy_eV": 1.28}}, "ground_state": {"method": "r²SCAN", "program": "our DFT code", "energy_above_hull_meV_per_atom": 27, "magnetic_order": "none"}, "notes_on_the_results": {"notes": ["Charges from +4 to −2 were calculated, in a supercell of 70 atoms whose images lie 11.6 Å apart. There, at one mean-value k-point, away from Γ, VASP relaxed 33 defect structures with PBEsol, and then, with r²SCAN, the best at each charge that the defect held. A relaxation stops, often at its first step in the second functional, once it is predicted to gain under 4 meV more in the first or 8 meV in the second, and that gain is counted. One that runs out of steps may have up to 50 meV left. The size correction (after Kumagai and Oba) uses a static permittivity of 19.5 to 19.7 by axis. Of three sites it is on the one that is lowest at a charge of −2, by 0.01 and 0.62 eV in PBEsol. Its other charges were started only there, and on another site its levels may differ.", "Aligned by the mean electrostatic potential, HSE06's valence-band top lies 0.22 eV below r²SCAN's, and its conduction-band bottom 0.05 eV above r²SCAN's, whose gap is 1.12 eV with the supercell's settings. Unless it is said below, a deep level stays put while those edges move, so its depth changes by that edge's shift.", "The level (+4/−1) takes more than one electron at once (negative U), and there the charge +3 lies 0.10 eV higher, +2 lies 0.31 eV higher, +1 lies 1.35 eV higher and 0 lies 0.01 eV higher by a hydrogen-like estimate. The level (−1/−2) is shallow: no deeper state of its hole was found by a search that began in PBEsol, and a hydrogen-like model with a calculated band mass of 0.32 free-electron masses binds it by roughly 0.045 eV.", "At a charge of −2, one Mg atom nearby moves 2.5 Å, to lie between two empty sites, and then has 4 As at 2.57 to 2.80 Å. At a charge of +4, one As atom nearby moves 2.5 Å, into the empty site, and then has 3 As at 2.47 to 2.53 Å and 1 Mg at 2.94 Å.", "At a charge of 0 it or the atoms near it can rearrange, but the best such structure that was found misses being stable by 0.21 eV where it comes nearest: one As atom nearby moves 1.0 Å towards the site, and then has 5 Mg at 2.63 to 2.96 Å and 1 As at 2.70 Å, while one other As atom moves 0.7 Å towards the site.", "These energies put the crystal 27 meV per atom above its competing phases of other formulas, which is within the functional's error, so it is taken as level with them, which narrows the chemical potentials' range or fixes them.", "At a charge of 0 or above, the vacancy's holes can bond the anions around it in many ways. So further starting structures brought those anions together, or moved one towards the empty site. The most promising new structures, if any, were also relaxed in r²SCAN, and count where it finds them clearly lower. A still lower one isn't ruled out. That near the valence-band top, and at so high a charge, (+4/−1) may not lie in the gap at all, given the error of the correction for the cell's size.", "With the Fermi level at the valence-band top, the formation energy is 3.33 eV at a charge of +1. By these runs that charge is never stable.", "With the Fermi level less than 0.35 eV below the conduction-band bottom its energy is below zero, so it would form until it had pushed the Fermi level back.", "At a charge of +4 it has in effect become As on Mg's site beside a vacancy of As. No barrier to that change was calculated, so a plain vacancy may persist, with other levels. Only the nearest neighbours are listed, so longer bonds may be left out."], "on_the_method": {"known_error": "This sort of defect wasn't checked systematically, but donors' levels deeper than 0.1 eV were 0.4 eV from measured ones on average, and anion vacancies' 0.6 eV; formation energies were 0.5 eV off for Schottky and Frenkel pairs, nearly all in halides, and a like calculation of neutral oxygen vacancies was 0.8 eV off."}}, "run_times": {"this_property": ["Our DFT code, r²SCAN single point (10 atoms, 54 k-points): 6 s on 4 vCPUs (AMD EPYC).", "Our DFT code, HSE06 single point with band energies (10 atoms, 72 k-points, bands at 1 k-point): 47 s on 16 vCPUs (AMD EPYC).", "Our DFT code, r²SCAN single point with band energies (10 atoms, 98 k-points, bands at 4 k-points): 7 s on 4 vCPUs (AMD EPYC).", "Our DFT code, r²SCAN DFPT Γ-point phonons, permittivity and Born charges with their ground state (10 atoms, 72 k-points, 300-point k-mesh for the density and further k-points of its own for the field's response): 47 s on 16 vCPUs (AMD EPYC).", "pydefect, finite-size charge corrections, 31 runs: 2 to 4 s each on 4 vCPUs, summing to 84 s.", "Its runs, timed or not, include those on the perfect crystal, and any on an element, but not those behind its hull of competing phases."]}}